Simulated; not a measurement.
{"formula": "BaAu2P4", "space_group": "Fddd", "property": "electric field gradients and quadrupole couplings", "method": {"name": "r²SCAN", "program": "dft", "known_error": "These runs use's own PAW data, which differ from the ground state's."}, "notes": ["The gradients are for atoms at rest. Vzz is the tensor's principal value of largest size. A coupling is the size of eQVzz/h, for the isotope's tabulated quadrupole moment Q (Stone, IAEA, INDC(NDS)-0833, 2021).", "Spin–orbit coupling is left out, which can move the gradients at and beside Au. In our tests it moved some heavy elements' by next to nothing, and Bi's in Bi₂Se₃ by over half."], "caution": "The crystal's structure or ground state is in some doubt; see the notes after the results.", "structure": {"origin_choice": 2, "cell": {"a": 6.464, "b": 9.048, "c": 22.311}, "sites": [["Ba", "8a", 0.125, 0.125, 0.125], ["Au", "16g", 0.125, 0.125, 0.2891], ["P", "32h", 0.0639, 0.0115, 0.546]], "relaxed_in": "r²SCAN", "starting_structure": "a measured one from the Crystallography Open Database"}, "values": {"sites": {"Ba": {"Vzz_1e21_V_per_m2": -5.61, "asymmetry": 0.01, "isotope": "137Ba", "quadrupole_coupling_size_MHz": 32.0, "highest_NQR_line_MHz": 16.0}, "Au": {"Vzz_1e21_V_per_m2": -74.0, "asymmetry": 0.01, "Vzz_axis": "towards a neighbouring P", "isotope": "197Au", "quadrupole_coupling_size_MHz": 979, "highest_NQR_line_MHz": 489}, "P": {"Vzz_1e21_V_per_m2": -7.76, "asymmetry": 0.66}}}, "ground_state": {"method": "r²SCAN", "program": "dft", "energy_above_hull_meV_per_atom": 0, "magnetic_order": "none"}, "notes_on_the_results": {"notes": ["Among the atoms of Au, Vzz lies along 2 different directions.", "By Löwdin's projections in the DFT code, Au's d orbitals hold 9.64 electrons, and dxy + dx²−y² − (dxz + dyz)/2 − dz² is +0.20, with z along the axis of Vzz. These counts move charge from anions to cations, so they compare only between sites with like neighbours, and to about 0.03 electron. A positive imbalance makes Vzz more positive, but uneven p orbitals, which aren't counted, often outweigh it.", "The gradient at Au is less sure than the known error says. Those of linear gold(I) were 11 to 38% too small, and those of square-planar gold(III) up to 1.9 mm/s off, most of all where the measured one is near zero.", "The remaining notes are on the crystal's structure and ground state.", "In r²SCAN, a gap as narrow as this crystal's is often half the real one, or less."]}, "run_times": {"this_property": ["r²SCAN single point with electric field gradients (14 atoms, 135 k-points): 34 s on 4 vCPUs (Intel Xeon).", "r²SCAN single point (14 atoms, 135 k-points): 14 s on 4 vCPUs (AMD EPYC).", "Together these used 3.2 vCPU-minutes."]}}